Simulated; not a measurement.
{"material": "amorphous Si₆₇La₃₃ oxynitride with 39% N", "nominal_atomic_percent": {"La": 13.01, "N": 23.62, "O": 36.94, "Si": 26.42}, "how_its_cells_were_made": "The learned potential PET-MAD-S 1.6 cooled 6 melts of about 100 atoms (starting temperature 3700 to 4300 K) at 81 to 94 K/ps, with its pressure corrected to DFT's, to 45% of their starting temperature, and then to 300 K in a few ps. VASP, in r²SCAN+rVV10 without spin, then relaxed each glass's atoms and volume at 0 K. Springs kept the hot anions from pairing. So fast a quench leaves more disorder than a real glass has, and the composition may really crystallise or unmix.", "cell": "Number 3 of 6. One cell's values scatter about the glass's.", "atoms_in_the_cell": {"La": 13, "N": 23, "O": 37, "Si": 26}, "structure": {"method": "A learned potential's quench, last relaxed in r²SCAN+rVV10 by our DFT code.", "cubic_cell_side_angstrom": 10.92, "positions_angstrom": {"La": [[10.53, 2.65, 5.78], [0.96, 1.64, 9.65], [5.49, 3.47, 9.47], [8.33, 10.7, 8.48], [7.27, 7.39, 9.23], [5.86, 8.7, 5.97], [4.39, 10.58, 8.92], [0.83, 0.34, 2.87], [1.95, 6.12, 8.83], [1.13, 6.98, 2.58], [7.57, 7.63, 2.02], [4.62, 9.73, 2.62], [10.56, 8.91, 5.97]], "N": [[2.05, 2.03, 1.28], [3.65, 0.45, 4.24], [2.89, 4.41, 2.67], [3.77, 7.21, 7.11], [8.93, 0.75, 3.83], [8.45, 1.47, 6.57], [1.47, 6.91, 5.27], [8.17, 5.97, 3.66], [6.19, 1.07, 5.43], [3.74, 4.5, 7.68], [2.14, 4.06, 5.45], [4.09, 5.86, 4.85], [3.45, 8.75, 4.75], [0.29, 5.05, 7.17], [3.72, 7.19, 2.28], [5.67, 5.22, 2.57], [7.9, 2.99, 10.07], [0.29, 4.42, 1.91], [5.96, 7.85, 3.77], [8.92, 5.61, 8.82], [9.34, 5.01, 0.46], [0.25, 9.11, 10.47], [6.27, 5.96, 6.87]], "O": [[1.01, 8.12, 8.02], [1.88, 9.4, 1.68], [9.28, 6.73, 6.22], [10.63, 5.13, 4.57], [2.35, 10.52, 10.1], [3.54, 10.33, 6.86], [7.74, 1.0, 1.11], [5.58, 7.83, 0.34], [6.21, 1.17, 8.3], [4.64, 3.1, 1.0], [0.74, 4.04, 10.0], [6.77, 4.04, 4.8], [10.11, 7.74, 4.05], [3.91, 2.08, 6.5], [8.05, 9.87, 5.81], [4.4, 0.42, 0.91], [9.75, 10.33, 1.67], [4.05, 5.52, 0.26], [9.86, 2.39, 1.13], [9.41, 8.6, 8.32], [8.71, 4.36, 6.46], [6.29, 9.26, 8.28], [0.84, 2.51, 3.62], [8.39, 8.94, 10.79], [3.02, 8.03, 10.63], [1.03, 6.34, 0.16], [4.45, 3.07, 4.28], [3.59, 1.98, 9.89], [1.52, 2.48, 7.49], [10.91, 10.59, 8.07], [1.28, 10.45, 5.12], [7.17, 9.93, 2.6], [9.59, 0.88, 10.06], [8.16, 3.63, 2.58], [10.01, 7.76, 1.55], [6.45, 3.36, 7.19], [6.79, 5.32, 10.28]], "Si": [[7.95, 0.48, 5.19], [6.79, 1.8, 6.9], [4.57, 5.76, 6.8], [4.33, 4.58, 1.64], [2.82, 3.26, 6.88], [8.33, 0.1, 2.36], [9.54, 3.88, 1.73], [0.98, 5.37, 5.67], [4.56, 1.61, 5.04], [7.07, 4.59, 6.3], [1.89, 9.26, 0.06], [3.41, 4.32, 4.31], [9.84, 9.02, 0.6], [3.04, 7.35, 5.57], [8.29, 4.64, 10.07], [0.15, 5.0, 0.23], [4.14, 7.17, 0.65], [9.45, 6.35, 4.58], [3.62, 1.79, 0.63], [4.9, 6.64, 3.42], [10.91, 9.11, 8.79], [7.17, 4.68, 3.37], [2.93, 10.26, 5.34], [1.54, 3.3, 2.33], [9.6, 5.49, 7.34], [8.69, 1.85, 0.08]]}}, "density": {"method": "The volume that VASP's r²SCAN+rVV10 gave after the learned potential's quench.", "known_error": "It was 4% from the measured density (root mean square) in 45 oxide glasses and dense films.", "g_per_cm3": 4.4}, "thermal_conductivity": {"method": "Calculated by the harmonic theory of Allen and Feldman, in r²SCAN+rVV10 without spin, by our plane-wave PAW DFT code. That relaxed the cell's atoms again at its volume, to 0.003 eV/Å, and found its force constants by perturbation theory, at 500 eV and Γ. They were interpolated to 4×4×4 wavevectors, with the long-ranged forces of the Born charges. A mode's diffusivity sums its couplings to the others by the heat flux, and we gave that sum's delta function a Gaussian's standard deviation of 1.4 meV, which is four spacings of the lower half of the modes. The modes have Bose–Einstein statistics, and the structure is frozen at every temperature. Anharmonicity, the long free paths of sound waves, any electrons' heat and a film's interfaces are left out.", "known_error": "It usually reads low, and it failed its check on films. For about 55 bulk oxide glasses at room temperature, it gave a median 0.8 of the measured value, and 0.65 to 1.1 for eight in ten. About a quarter of those were measured as diffusivities, which we multiplied by our own heat capacities. For 19 oxide and nitride films the median was 0.8 too, but that range was 0.5 to 1.6, and it predicted the changes between one laboratory's films no better than assuming none. In–Zn and In–Ga–Zn oxides read 0.45 to 0.75, and no oxide of Hf or Zr could be checked. Other temperatures are nearly unchecked, and the cold values can be much lower still, as Si₃N₄'s was at 100 K.", "at_300_k_w_per_m_k": 0.716, "along_x_y_and_z_at_300_k_w_per_m_k": [0.767, 0.705, 0.676], "by_temperature_w_per_m_k": {"100 K": 0.344, "150 K": 0.481, "200 K": 0.583, "250 K": 0.658, "300 K": 0.716, "400 K": 0.794, "500 K": 0.842, "600 K": 0.872}}, "dielectric_response": {"method": "Perturbation theory in r²SCAN+rVV10 by our DFT code, on a shifted 2×2×2 mesh, with the ions' part from the harmonic modes at Γ. One soft mode can dominate that part in a cell.", "known_error": "These weren't themselves checked against measurements. In 356 oxide cells both constants were a median 2% above those of a method in VASP, whose static constant erred by about 25% against measured oxides. That one was 1.6 to 1.8 times too high for five of nine films with much La or Zr, and only 0.4 to 0.6 of the four highest measured constants, those of Nb₂O₅, SrTa₂O₆, LaLuO₃ and a bismuth borate.", "electronic_dielectric_constant": 3.78, "static_dielectric_constant": 13.7, "mean_born_charges_e": {"La": 4.11, "N": -2.42, "O": -2.15, "Si": 3.14}}, "run_times": ["r²SCAN+rVV10 relaxation, perturbation theory with a field and Allen–Feldman sums in our DFT code (99 atoms): 416 s on 16 vCPUs (AMD EPYC)."]}